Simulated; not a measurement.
{"material": "amorphous Sc₂₉Ti₂₇Zr₂₅La₁₉ oxide", "nominal_atomic_percent": {"La": 6.88, "O": 63.77, "Sc": 10.51, "Ti": 9.78, "Zr": 9.06}, "how_its_cells_were_made": "The learned potential PET-MAD-S 1.6 cooled 6 melts of about 100 atoms (starting temperature 3900 to 4100 K) at 86 to 270 K/ps, with its pressure corrected to DFT's, to 45% of their starting temperature, and then to 300 K in a few ps. VASP, in r²SCAN+rVV10 without spin, then relaxed each glass's atoms and volume at 0 K. Springs kept the hot anions from pairing. So fast a quench leaves more disorder than a real glass has, and the composition may really crystallise or unmix.", "cells": 6, "density": {"method": "The volume that VASP's r²SCAN+rVV10 gave after the learned potential's quench.", "known_error": "It was 4% from the measured density (root mean square) in 45 oxide glasses and dense films.", "g_per_cm3": 4.84}, "thermal_conductivity": {"method": "Calculated by the harmonic theory of Allen and Feldman, in r²SCAN+rVV10 without spin, by our plane-wave PAW DFT code. That relaxed each cell's atoms again at its volume, to 0.003 eV/Å, and found its force constants by perturbation theory, at 500 eV and Γ. They were interpolated to 4×4×4 wavevectors, with the long-ranged forces of the Born charges. A mode's diffusivity sums its couplings to the others by the heat flux, and we gave that sum's delta function a Gaussian's standard deviation of 1.1 to 1.2 meV, which is four spacings of the lower half of the modes. The modes have Bose–Einstein statistics, and the structure is frozen at every temperature. Anharmonicity, the long free paths of sound waves, any electrons' heat and a film's interfaces are left out.", "known_error": "It usually reads low, and it failed its check on films. For about 55 bulk oxide glasses at room temperature, it gave a median 0.8 of the measured value, and 0.65 to 1.1 for eight in ten. About a quarter of those were measured as diffusivities, which we multiplied by our own heat capacities. For 19 oxide and nitride films the median was 0.8 too, but that range was 0.5 to 1.6, and it predicted the changes between one laboratory's films no better than assuming none. In–Zn and In–Ga–Zn oxides read 0.45 to 0.75, and no oxide of Hf or Zr could be checked. Other temperatures are nearly unchecked, and the cold values can be much lower still, as Si₃N₄'s was at 100 K.", "numerical_tests": "In tests on three to fourteen oxide cells each, other k-points, a higher cutoff or HSE06 moved the value at 300 K by under 2%. Twice the atoms moved Al₂O₃'s by 2%, and SiO₂'s by −1 ± 8%. VASP's force constants, with our own sum, agreed within 3% in two cells.", "at_300_k_w_per_m_k": 0.964, "its_standard_error_over_the_cells": 0.02, "by_cell_at_300_k_w_per_m_k": {"1": 0.878, "2": 0.961, "3": 0.977, "4": 0.955, "5": 0.994, "6": 1.02}, "thermal_diffusivity_at_300_k_mm2_per_s": 0.391, "by_temperature_w_per_m_k": {"100 K": 0.446, "150 K": 0.646, "200 K": 0.79, "250 K": 0.892, "300 K": 0.964, "400 K": 1.05, "500 K": 1.1, "600 K": 1.13}}, "minimum_thermal_conductivity": {"method": "Cahill and Pohl's formula, for comparison, with the speeds of sound from Voigt's averages of VASP's r²SCAN+rVV10 elastic constants. For those a learned potential proposed how the ions follow a strain.", "known_error": "For about 75 oxides and nitrides, the value at 300 K was a median 1.0 times the measured one, and 0.7 to 1.6 for eight in ten. Such cells' Young's moduli average about a fifth under the measured ones, so the speeds are probably a tenth low.", "longitudinal_and_transverse_speeds_km_per_s": [5.81, 2.95], "at_300_k_w_per_m_k": 1.0, "at_high_temperature_w_per_m_k": 1.2}, "thermodynamics": {"method": "Our harmonic sums over the same r²SCAN+rVV10 modes of our DFT code, at constant volume.", "known_error": "They weren't checked against measurements. They leave out anharmonicity, expansion, the glass transition and the configurational entropy.", "heat_capacity_j_per_g_k": {"100 K": 0.199, "150 K": 0.312, "200 K": 0.399, "250 K": 0.463, "300 K": 0.509, "400 K": 0.566, "500 K": 0.598, "600 K": 0.618}, "vibrational_entropy_at_300_k_j_per_k_and_mole_of_atoms": 19.3, "zero_point_energy_mev_per_atom": 67.4}, "vibrations": {"method": "Our sums over the same harmonic r²SCAN+rVV10 modes and Allen–Feldman diffusivities of our DFT code, with the cells pooled. A participation ratio is 1 where all atoms share a mode's energy equally.", "known_error": "They weren't checked against measurements. In four cells of various glasses, VASP's wavenumbers agreed within about 5 cm⁻¹ (root mean square). So small a cell describes the lowest band poorly, and overstates a localised mode's participation ratio.", "columns": ["per cent of the modes", "their mean diffusivity in mm²/s", "per cent of the conductivity at 300 K", "their mean participation ratio at Γ", "per cent of the infrared intensity at Γ, by the Born charges of every cell"], "by_wavenumber_per_cm": {"0 to 50": [1.4, 0.964, 4.5, 0.15, 0.2], "50 to 100": [6.0, 0.569, 11.2, 0.18, 1.0], "100 to 150": [8.5, 0.471, 13.0, 0.31, 2.5], "150 to 200": [8.9, 0.426, 11.9, 0.4, 4.0], "200 to 250": [8.8, 0.388, 10.5, 0.44, 6.1], "250 to 300": [9.1, 0.372, 9.8, 0.45, 8.6], "300 to 350": [8.6, 0.357, 8.5, 0.44, 12.7], "350 to 400": [8.8, 0.345, 7.8, 0.43, 13.0], "400 to 450": [8.1, 0.319, 6.2, 0.4, 13.1], "450 to 500": [7.5, 0.295, 4.9, 0.36, 11.2], "500 to 550": [5.7, 0.293, 3.4, 0.33, 7.6], "550 to 600": [4.9, 0.314, 2.8, 0.33, 7.4], "600 to 650": [3.8, 0.321, 2.0, 0.31, 4.4], "650 to 700": [3.1, 0.304, 1.4, 0.29, 2.8], "700 to 750": [2.8, 0.282, 1.1, 0.24, 2.5], "750 to 800": [2.4, 0.226, 0.6, 0.17, 1.5], "800 to 850": [1.5, 0.171, 0.3, 0.09, 1.1], "850 to 900": [0.2, 0.165, 0.0, 0.04, 0.3]}}, "dielectric_response": {"method": "Perturbation theory in r²SCAN+rVV10 by our DFT code, on a shifted 2×2×2 mesh, with the ions' part from the harmonic modes at Γ. One soft mode can dominate that part in a cell, so these are medians over every cell.", "known_error": "These weren't themselves checked against measurements. In 356 oxide cells both constants were a median 2% above those of a method in VASP, whose static constant erred by about 25% against measured oxides. That one was 1.6 to 1.8 times too high for five of nine films with much La or Zr, and only 0.4 to 0.6 of the four highest measured constants, those of Nb₂O₅, SrTa₂O₆, LaLuO₃ and a bismuth borate.", "electronic_dielectric_constant": 4.61, "static_dielectric_constant": 24.0, "mean_born_charges_e": {"La": 4.33, "O": -2.54, "Sc": 3.84, "Ti": 4.63, "Zr": 5.08}}, "notes_on_the_results": {"remarks": ["2 of the 6 melts showed Bragg peaks at first, and ended amorphous only when cooled again, faster."]}, "run_times": ["r²SCAN+rVV10 relaxation, perturbation theory with a field and Allen–Feldman sums in our DFT code, 6 runs (97 to 102 atoms): 472 to 683 s each on 16 vCPUs (AMD EPYC, Intel Xeon)."]}